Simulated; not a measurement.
{"formula": "C9H12N2O3", "space_group": "P-1", "property": "electric field gradients and quadrupole couplings", "method": {"name": "r²SCAN+rVV10", "program": "dft", "known_error": "In our tests on 74 crystals, 83 quadrupole couplings of various elements lay typically 10% from the measured ones, and within 25% four times in five, though small ones can be far off."}, "notes": ["The gradients are for atoms at rest. Vzz is the tensor's principal value of largest size. A coupling is the size of eQVzz/h, for the isotope's tabulated quadrupole moment Q (Stone, IAEA, INDC(NDS)-0833, 2021). A site's number counts its element's sites in the structure's order.", "Our tests had no ²H, and no ¹⁴N in a molecule. Where water or a CH₃, NH₃ or NH₄ group turns, a measured coupling is an average, and can be far smaller.", "The remaining notes are on the crystal's structure and ground state.", "In a crystal of molecules, the gap in r²SCAN+rVV10 was typically 35 to 45% narrower than by G₀W₀ in our tests."], "structure": {"cell": {"a": 7.52, "b": 7.898, "c": 8.125, "alpha": 86.3, "beta": 72.68, "gamma": 72.21}, "sites": [["C", "2i", 0.0407, 0.1392, 0.217], ["C", "2i", 0.0464, 0.815, 0.2806], ["C", "2i", 0.1063, 0.9575, 0.1799], ["C", "2i", 0.1533, 0.2195, 0.0843], ["C", "2i", 0.2024, 0.2774, 0.5004], ["C", "2i", 0.2604, 0.3973, 0.6005], ["C", "2i", 0.2828, 0.0844, 0.9688], ["C", "2i", 0.3529, 0.76, 0.9269], ["C", "2i", 0.4619, 0.3222, 0.6206], ["H", "2i", 0.073, 0.797, 0.6693], ["H", "2i", 0.0888, 0.359, 0.4467], ["H", "2i", 0.1458, 0.3584, 0.0751], ["H", "2i", 0.1545, 0.4346, 0.7275], ["H", "2i", 0.2209, 0.0157, 0.5913], ["H", "2i", 0.2586, 0.5217, 0.5323], ["H", "2i", 0.256, 0.678, 0.9519], ["H", "2i", 0.3261, 0.2088, 0.3934], ["H", "2i", 0.3931, 0.0873, 0.8491], ["H", "2i", 0.3888, 0.7899, 0.7904], ["H", "2i", 0.3696, 0.6311, 0.2576], ["H", "2i", 0.4863, 0.6871, 0.9591], ["O", "2i", 0.1567, 0.6571, 0.2656], ["O", "2i", 0.4099, 0.8008, 0.468], ["O", "2i", 0.4878, 0.4081, 0.7413], ["N", "2i", 0.1327, 0.1429, 0.607], ["N", "2i", 0.2549, 0.9266, 0.0265]], "relaxed_in": "r²SCAN+rVV10", "starting_structure": "a measured one from the Crystallography Open Database"}, "values": {"sites": {"C1": {"Vzz_1e21_V_per_m2": 1.79, "asymmetry": 0.13}, "C2": {"Vzz_1e21_V_per_m2": 3.17, "asymmetry": 0.42}, "C3": {"Vzz_1e21_V_per_m2": 2.03, "asymmetry": 0.53}, "C4": {"Vzz_1e21_V_per_m2": 1.41, "asymmetry": 0.1}, "C5": {"Vzz_1e21_V_per_m2": 3.02, "asymmetry": 0.48}, "C6": {"Vzz_1e21_V_per_m2": 0.8, "asymmetry": 0.57}, "C7": {"Vzz_1e21_V_per_m2": -2.2, "asymmetry": 0.24}, "C8": {"Vzz_1e21_V_per_m2": 3.7, "asymmetry": 0.1}, "C9": {"Vzz_1e21_V_per_m2": 4.03, "asymmetry": 0.79}, "H1": {"Vzz_1e21_V_per_m2": 2.96, "asymmetry": 0.07, "isotope": "2H", "quadrupole_coupling_size_MHz": 0.204, "highest_NQR_line_MHz": 0.157}, "H2": {"Vzz_1e21_V_per_m2": 2.76, "asymmetry": 0.07, "isotope": "2H", "quadrupole_coupling_size_MHz": 0.191, "highest_NQR_line_MHz": 0.146}, "H3": {"Vzz_1e21_V_per_m2": 2.98, "asymmetry": 0.07, "isotope": "2H", "quadrupole_coupling_size_MHz": 0.206, "highest_NQR_line_MHz": 0.158}, "H4": {"Vzz_1e21_V_per_m2": 2.75, "asymmetry": 0.03, "isotope": "2H", "quadrupole_coupling_size_MHz": 0.19, "highest_NQR_line_MHz": 0.144}, "H5": {"Vzz_1e21_V_per_m2": 3.39, "asymmetry": 0.19, "isotope": "2H", "quadrupole_coupling_size_MHz": 0.234, "highest_NQR_line_MHz": 0.187}, "H6": {"Vzz_1e21_V_per_m2": 2.71, "asymmetry": 0.03, "isotope": "2H", "quadrupole_coupling_size_MHz": 0.187, "highest_NQR_line_MHz": 0.142}, "H7": {"Vzz_1e21_V_per_m2": 2.83, "asymmetry": 0.08, "isotope": "2H", "quadrupole_coupling_size_MHz": 0.196, "highest_NQR_line_MHz": 0.151}, "H8": {"Vzz_1e21_V_per_m2": 2.77, "asymmetry": 0.08, "isotope": "2H", "quadrupole_coupling_size_MHz": 0.192, "highest_NQR_line_MHz": 0.147}, "H9": {"Vzz_1e21_V_per_m2": 2.97, "asymmetry": 0.11, "isotope": "2H", "quadrupole_coupling_size_MHz": 0.205, "highest_NQR_line_MHz": 0.159}, "H10": {"Vzz_1e21_V_per_m2": 2.75, "asymmetry": 0.08, "isotope": "2H", "quadrupole_coupling_size_MHz": 0.19, "highest_NQR_line_MHz": 0.146}, "H11": {"Vzz_1e21_V_per_m2": 2.02, "asymmetry": 0.12, "isotope": "2H", "quadrupole_coupling_size_MHz": 0.14, "highest_NQR_line_MHz": 0.109}, "H12": {"Vzz_1e21_V_per_m2": 2.74, "asymmetry": 0.07, "isotope": "2H", "quadrupole_coupling_size_MHz": 0.189, "highest_NQR_line_MHz": 0.145}, "O1": {"Vzz_1e21_V_per_m2": -13.4, "asymmetry": 0.67, "isotope": "17O", "quadrupole_coupling_size_MHz": 8.31, "highest_NQR_line_MHz": 2.32}, "O2": {"Vzz_1e21_V_per_m2": -14.8, "asymmetry": 0.13, "isotope": "17O", "quadrupole_coupling_size_MHz": 9.17, "highest_NQR_line_MHz": 2.74}, "O3": {"Vzz_1e21_V_per_m2": 12.3, "asymmetry": 0.14, "isotope": "17O", "quadrupole_coupling_size_MHz": 7.6, "highest_NQR_line_MHz": 2.27}, "N1": {"Vzz_1e21_V_per_m2": -7.56, "asymmetry": 0.28, "Vzz_axis": "at 89° to the line to its nearest atom, an H", "isotope": "14N", "quadrupole_coupling_size_MHz": 3.74, "highest_NQR_line_MHz": 3.07}, "N2": {"Vzz_1e21_V_per_m2": -5.46, "asymmetry": 0.17, "Vzz_axis": "at 87° to its shortest bond (to C)", "isotope": "14N", "quadrupole_coupling_size_MHz": 2.7, "highest_NQR_line_MHz": 2.14}}}, "ground_state": {"method": "r²SCAN+rVV10", "program": "dft", "energy_above_hull_meV_per_atom": 158, "magnetic_order": "none"}, "notes_on_the_results": {"notes": ["By Löwdin's projections, N1's p orbital along the axis of Vzz holds 1.60 electrons, and the two across it 1.23 each on average; N2's p orbital along the axis of Vzz holds 1.47 electrons, and the two across it 1.19 each on average. These counts move charge from anions to cations, so they compare only between sites with like neighbours, and to about 0.03 electron. In our tests such counts followed large changes of a gradient, but not always those of about 10%.", "The remaining notes are on the crystal's structure and ground state.", "Its volume ends 9% smaller than in the measured structure from which it began. The calculation leaves out thermal and zero-point expansion."]}, "run_times": {"this_property": ["r²SCAN+rVV10 single point with electric field gradients (52 atoms, 96 k-points): 22 s on 16 vCPUs (AMD EPYC).", "r²SCAN+rVV10 single point (52 atoms, 96 k-points): 29 s on 16 vCPUs (AMD EPYC).", "Together these used 14 vCPU-minutes."]}}